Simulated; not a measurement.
{"formula": "BiCuOSe", "space_group": "P4/nmm", "property": "sound speeds, the Debye temperature, and rough estimates of the thermal conductivity", "method": {"name": "Christoffel's equation for sound, starting from the crystal as relaxed in BEEF-vdW", "program": "VASP 6.6.1", "run_in": "BEEF-vdW", "by_quantity": ["Debye temperature, longitudinal speed of sound, transverse speed of sound: BEEF-vdW, from the elastic constants"], "in_general": "The elastic constants, from strained cells in the ground state's own method, give the speeds and the Debye temperature. Cahill's model gives the conductivity of a glass, and Slack's formula a rough one for the crystal, with no scattering calculated and the anharmonicity guessed from Poisson's ratio. In our test on 51 measured crystals, with r²SCAN's elastic constants, Slack's was typically off by a factor of 2.6, either way. The ground state's own program gives the stresses. Our own scripts fit the elastic constants to them, and apply the published formulas."}, "values": {"longitudinal_sound_speed_of_a_polycrystal_in_km/s": 3.54, "shear_sound_speed_of_a_polycrystal_in_km/s": 1.78, "Debye_mean_of_the_sound_speeds_in_km/s": 1.97, "highest_sound_speed_in_any_direction_in_km/s": 3.9, "lowest_sound_speed_in_any_direction_in_km/s": 1.52, "acoustic_impedance_of_a_polycrystal_in_MRayl": 29.6, "Debye_temperature_from_the_elastic_constants_in_K": 222, "least_lattice_thermal_conductivity_at_300_K_by_Cahill's_model_in_W/(m_K)": 0.54, "lattice_thermal_conductivity_at_300_K_by_Slack's_formula_in_W/(m_K)": 1.7}, "structure": {"origin_choice": 2, "cell": {"a": 3.985, "c": 9.197}, "sites": [["Bi", "2c", 0.25, 0.25, 0.3619], ["Cu", "2a", 0.75, 0.25, 0], ["O", "2b", 0.75, 0.25, 0.5], ["Se", "2c", 0.25, 0.25, 0.8256]], "relaxed_in": "BEEF-vdW", "starting_structure": "a calculated one from the Materials Project"}, "notes_on_the_results": {"notes": ["Sound, from the elastic constants by VASP's BEEF-vdW: in a polycrystal 3.54 km/s lengthwise and 1.78 in shear, from a bulk modulus of 69.8 GPa, a shear modulus of 26.4 GPa and a density of 8.36 g/cm³. Its acoustic impedance is 29.6 MRayl.", "The three waves' speeds in km/s are 3.89, 2.09 and 1.52 along a; 3.19, 1.52 and 1.52 along c. Over all directions they range from 1.52 to 3.90.", "Debye temperature: 222 K, from a mean speed of 1.97 km/s, which is over the single crystal's directions and weights the slowest waves most.", "Cahill's model gives 0.54 W/(m K) at 300 K for the conductivity that its lattice would have as a glass, which is roughly the least that it could have.", "Slack's formula gives 1.7 W/(m K) at 300 K, for 8 atoms in the primitive cell and a Grüneisen parameter of 1.99, which is only guessed from Poisson's ratio, 0.33. No scattering of phonons was calculated."]}, "run_times": {"this_calculation": ["The learned potential PET-OMat, finite-difference Hessian to precondition DFT's relaxation, 5 runs (8 atoms): 7 to 10 s each on 4 vCPUs (Intel Xeon), summing to 44 s.", "VASP, BEEF-vdW relaxation in a fixed cell for the elastic constants, 5 runs (8 atoms, 2,312 k-points): from 4.9 min (2 steps) to 38 min (4 steps) on 16 vCPUs, summing to 2.2 h.", "VASP, BEEF-vdW single point for the elastic constants (8 atoms, 2,312 k-points): 4.4 min on 16 vCPUs (AMD EPYC).", "Together these used 36 vCPU-hours."]}}